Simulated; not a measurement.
{"formula": "Na3YBr6", "space_group": "P2_1/c", "property": "large polarons", "method": {"name": "r²SCAN+rVV10, by Fröhlich's model and Feynman's solution of it, from the band masses, the Born charges and the vibrations at Γ, with the response to a field in r²SCAN", "program": "dft", "known_error": "In our tests on six simple semiconductors and halides, the electrons' coupling lay within 20% of the value that follows from measurements in five (listed by Devreese, arXiv:cond-mat/0004497) and was half of it in CuCl (whose measured phonon we took from memory), and holes, edges of d or f bands and compounds of Pb, Bi or Po weren't tested."}, "notes": ["Spin–orbit coupling is left out. Where an edge is made of the levels of Br, other than s levels, it can change that carrier's mass severalfold, and the other values change with the mass.", "Masses are in electron masses, at the polar phonons' energy from each band edge, and α is the Fröhlich coupling. The model leaves out short-range forces, which can trap a carrier whatever its α.", "Here k is in the reciprocal vectors of the cell that is given.", "The remaining notes are on the crystal's structure and ground state.", "The gap of a halide in r²SCAN+rVV10 is typically 25 to 35% too narrow, by our tests."], "caution": "Some of these results are doubtful; see the notes after them.", "values": {"electron_frohlich_coupling": null, "electron_polaron_binding_meV": null, "electron_polaron_mass_m_e": null, "hole_frohlich_coupling": null, "hole_polaron_binding_meV": null, "hole_polaron_mass_m_e": null, "mean_longitudinal_polar_phonon_meV": null}, "structure": {"cell": {"a": 7.046, "b": 7.655, "c": 12.649, "beta": 122.91}, "sites": [["Na", "2a", 0, 0, 0], ["Na", "4e", 0.204, 0.0972, 0.7435], ["Y", "2d", 0.5, 0, 0.5], ["Br", "4e", 0.1058, 0.1786, 0.4288], ["Br", "4e", 0.2575, 0.688, 0.423], ["Br", "4e", 0.4077, 0.0574, 0.2574]], "relaxed_in": "r²SCAN+rVV10", "starting_structure": "a calculated one from the Materials Project"}, "ground_state": {"method": "r²SCAN+rVV10", "program": "dft", "energy_above_hull_meV_per_atom": 7, "magnetic_order": "none"}, "notes_on_the_results": {"notes": ["A polar vibration is so soft that the coupling depends on small errors in the forces. The lowest polar one lies at 23 cm⁻¹, and its kinetic energy is 78% Br and 12% Na. Adding (2.5 meV)² to the square of each vibration's energy changes the coupling by more than our limit of 8%.", "ε∞ is 3.08 and ε₀ is 11.3, and 1/ε∞ − 1/ε₀, as a mean over directions, is 0.227. The longitudinal polar modes that screen most lie between 4 and 30 meV. One mean stands for them only roughly. Of all this, only ε∞ counts as a value.", "Electrons, at the zone-boundary point k = (0.5, 0, 0): the conductivity mass is 2.9, and α uses ⟨√m⟩² = 3.9. Summed over the polar modes, α is 13.60, and with a mean phonon of 17 meV the length √(ħ/2mω) is 7.5 Å. The polaron is bound by 385 meV, and its mass is 2800. With the band's anisotropy, the coupling is taken to add to the polaron's mass as α = 15.66 would in a round band. By direction and band, the masses run from about 1.5 to 7.7 or more, so one mass stands for them only roughly. The polaron's binding and mass are unsure, since so strongly coupled a carrier may well trap itself and hop, which a large polaron's model doesn't describe. None of these numbers for the electrons counts as a value, since they rest on that soft vibration, and since in r²SCAN+rVV10 another valley at Γ, or a flat stretch of the band, lies within 0.05 eV of their edge, and the model leaves that out.", "Holes, at Γ: the conductivity mass is 1.3, and α uses ⟨√m⟩² = 1.9. Summed over the polar modes, α is 8.65, and with a mean phonon of 18 meV the length √(ħ/2mω) is 10.6 Å. The polaron is bound by 196 meV, and its mass is 1100. With the band's anisotropy, the coupling is taken to add to the polaron's mass as α = 15.21 would in a round band. By direction and band, the masses run from about 0.45 to 5.5 or more, so one mass stands for them only roughly. The polaron's binding and mass are unsure, since so strongly coupled a carrier may well trap itself and hop, which a large polaron's model doesn't describe. None of these numbers for the holes counts as a value, since they rest on that soft vibration."]}, "run_times": {"this_property": ["r²SCAN+rVV10 finite-difference Γ-point phonons with their ground state (20 atoms, 24 k-points): 5.0 min on 16 vCPUs (Intel Xeon).", "r²SCAN DFPT permittivity and Born charges with their ground state (20 atoms, 24 k-points, further k-points of its own for the field's response): 18 s on 16 vCPUs (AMD EPYC).", "r²SCAN+rVV10 single point with band energies, 5 runs (20 atoms, 24 k-points): from 9 s (bands at 15 k-points) to 29 s (bands at 105 k-points) on 16 vCPUs (Intel Xeon), summing to 86 s.", "Together these used 1.8 vCPU-hours."]}}